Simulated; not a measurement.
{"material": "amorphous Tb₀.₈Si₀.₂O₀.₉₇N₀.₄₂ on monolayer MoS₂", "family": "amorphous insulators on monolayer channels", "design": {"channel": "MoS2", "host": "Tb", "guest": "Si", "share": 0.2, "nitrogen": 0.3}, "what": "one periodic stack of amorphous Tb₀.₈Si₀.₂O₀.₉₇N₀.₄₂ and monolayer MoS₂, with two interfaces", "formula": "Mo12Tb40H8N22O51S24Si10", "method": "A stack is periodic, with one perfect trigonal prismatic sheet of 12 formula units between the two faces of a film of the insulator. The film was melted and quenched alone by the learned potential PET-MAD, with every mass set to 25 u, and four hydrogens on each face, which extra anions balance (two H₂O in an oxide). Restraints kept it within 21 Å, the anions apart, and each hydrogen on an anion near its face. That potential, with D3's dispersion, laid the sheet on the film and set the stack's height. Then r²SCAN+rVV10 relaxed its atoms for up to about eight steps at Γ, and r²SCAN at one other k-point lined up the sheet and the film's middle by the potentials at their atoms. The insulator's edges are medians over 6 cells of the glass alone, which PET-MAD quenched and r²SCAN relaxed. They are from PBE0 with 1/ε∞ of exact exchange, in one snapshot of PET-MAD's zero-point and 300 K vibrations. The sheet is cut from the 2H crystal, as r²SCAN+rVV10 relaxes that. Its edges are the free sheet's in HSE06, each moved as spin–orbit coupling moves r²SCAN's. The code is our DFT code, but for the crystal, the spin–orbit shifts and the glass's ε∞, which are VASP's.", "check_against_measurements": {"summary": "This method failed its check, against 20 barriers for holes by photoemission on MoS₂ and WS₂ of one or more layers. A change of insulator was 1.31 eV off (root mean square), where 0.5 was allowed and predicting no change gives 1.28. The values were 1.0 eV off, and the worst, one each of TiO₂ and ZnO, 2.5 eV. Three changes of channel on silica were 0.95 eV off, against 0.57. Six conduction edges by internal photoemission were from 0.4 eV too low to 1.4 eV too high. These figures are from before hydrogen was tethered to the anions in the melt. The channel's gap, which the barrier for electrons subtracts, is unchecked, as are the density, the permittivity and the bonds.", "properties": {}}, "known_limit": "Where our DFT code holds a lanthanide's 4f shell in the core, it uses pslibrary's PAW files with an added f projector. That projector was set by agreement with VASP, so a repeat in VASP isn't wholly independent.", "caveats": ["The barriers rest on the dipoles of the film's faces, which the potential and the assumed amount of hydrogen set, and the standard errors leave that out. The potential feels no long-range field, and nothing keeps a film unpolarised. So a stack's barriers are for the film's middle, between faces whose own can differ by 2 eV. An insulator that is grown on a sheet may meet it quite differently, and its screening of the sheet's gap isn't included.", "A stack has a gap if r²SCAN gives it over 0.3 eV at its one k-point. The others are averaged in, and the mean is unsound if they are the majority.", "The learned potential treated Tb as Y. DFT has Tb with its 4f shell in the core, so the edges leave out any 4f levels.", "By our own rule, a cell is partly crystallised if its cations' strongest Bragg peak is over half a perfect crystal's. Glassy ones have 0.15 to 0.4 of it, and some lie between.", "The hybrid's gaps of these glasses can miss those of real films by about 2 eV either way. Silica's is 9.9 eV against a measured 8.9 (Afanas'ev and Stesmans, 2000).", "The quick quench leaves defects in some films, such as molecules of water, or silicon with under four anions."], "this_stack": {"electron_barrier_ev": null, "hole_barrier_ev": null, "r2scan_gap_at_one_k_point_ev": 0.07}, "mean_of_all_stacks": {"electron_barrier_ev": null, "hole_barrier_ev": null, "percent_with_a_gap": 25.0}, "partly_crystallised": false, "strongest_bragg_peak_of_the_cations": 0.297, "closest_pair_across_without_hydrogen": {"atoms": "S–O", "angstrom": 2.6}, "hydrogens_on_no_anion": 0, "oxygens_with_two_or_more_hydrogens": 0, "silicons_with_under_four_anions": 0, "quench_ps": 14.1, "structure_from_learned_potential": {"lattice_angstrom": [[11.0, 0.0, 0.0], [-5.5, 9.526, 0.0], [0.0, 0.0, 25.721]], "sites_fractional": [["Mo", 0.1679, 0.6937, 0.0466], ["S", 0.8349, 0.3633, 0.9867], ["S", 0.8323, 0.3602, 0.1059], ["Mo", 0.3336, 0.0259, 0.0472], ["S", 0.0001, 0.6942, 0.9864], ["S", 0.9995, 0.691, 0.1078], ["Mo", 0.1665, 0.194, 0.046], ["S", 0.8333, 0.8585, 0.9861], ["S", 0.8318, 0.862, 0.1065], ["Mo", 0.3347, 0.5267, 0.0463], ["S", 0.0001, 0.1937, 0.9851], ["S", 0.0001, 0.193, 0.106], ["Mo", 0.5016, 0.8601, 0.047], ["S", 0.1669, 0.5275, 0.9864], ["S", 0.169, 0.5277, 0.1062], ["Mo", 0.4986, 0.3591, 0.0464], ["S", 0.1656, 0.0256, 0.9875], ["S", 0.1665, 0.0279, 0.1073], ["Mo", 0.6669, 0.6932, 0.0466], ["S", 0.3337, 0.3599, 0.9856], ["S", 0.332, 0.359, 0.1067], ["Mo", 0.8339, 0.0269, 0.0457], ["S", 0.5026, 0.6944, 0.9869], ["S", 0.5012, 0.6933, 0.1073], ["Mo", 0.6657, 0.1923, 0.046], ["S", 0.3346, 0.8599, 0.9863], ["S", 0.3342, 0.8594, 0.1076], ["Mo", 0.8321, 0.5277, 0.0464], ["S", 0.4974, 0.1919, 0.9861], ["S", 0.5005, 0.1936, 0.1072], ["Mo", 0.9985, 0.8589, 0.0473], ["S", 0.6653, 0.5258, 0.9859], ["S", 0.6649, 0.5264, 0.1068], ["Mo", 0.0012, 0.3601, 0.0462], ["S", 0.6667, 0.0244, 0.986], ["S", 0.669, 0.0285, 0.107], ["Si", 0.2983, 0.4075, 0.2871], ["O", 0.8642, 0.4794, 0.6144], ["N", 0.9355, 0.2529, 0.7008], ["Tb", 0.3147, 0.7468, 0.625], ["Si", 0.4611, 0.2663, 0.768], ["N", 0.5102, 0.3793, 0.7146], ["Tb", 0.7034, 0.5636, 0.7518], ["N", 0.0185, 0.6478, 0.3998], ["O", 0.7183, 0.5041, 0.2328], ["Tb", 0.179, 0.0261, 0.5844], ["O", 0.4953, 0.9126, 0.238], ["Tb", 0.5096, 0.5322, 0.8513], ["O", 0.2776, 0.6208, 0.5534], ["O", 0.8748, 0.8127, 0.2197], ["O", 0.5272, 0.6284, 0.7736], ["Tb", 0.7262, 0.1621, 0.7439], ["N", 0.3433, 0.0913, 0.7653], ["O", 0.7583, 0.6517, 0.6761], ["Tb", 0.6999, 0.2398, 0.401], ["O", 0.4178, 0.901, 0.6864], ["Si", 0.3083, 0.1494, 0.4378], ["Tb", 0.7866, 0.6192, 0.4026], ["O", 0.6877, 0.197, 0.8861], ["O", 0.0457, 0.8647, 0.7805], ["Tb", 0.8055, 0.0717, 0.8594], ["O", 0.3206, 0.8274, 0.4825], ["N", 0.0881, 0.6266, 0.2762], ["Tb", 0.1404, 0.3351, 0.4659], ["Tb", 0.1637, 0.0969, 0.8118], ["Si", 0.9761, 0.2724, 0.2388], ["Si", 0.9681, 0.1717, 0.5564], ["Tb", 0.9468, 0.7199, 0.6285], ["O", 0.9989, 0.5992, 0.8603], ["O", 0.7553, 0.0907, 0.3668], ["O", 0.7032, 0.8621, 0.2863], ["N", 0.3343, 0.5787, 0.8795], ["O", 0.2602, 0.0702, 0.4955], ["O", 0.8527, 0.4846, 0.7526], ["O", 0.2913, 0.2846, 0.4258], ["O", 0.9718, 0.1191, 0.4954], ["O", 0.8162, 0.4718, 0.4737], ["O", 0.0777, 0.9358, 0.6582], ["O", 0.1158, 0.695, 0.6651], ["Tb", 0.6348, 0.3948, 0.6373], ["O", 0.0174, 0.8186, 0.5504], ["Tb", 0.9607, 0.7816, 0.8535], ["O", 0.2254, 0.9722, 0.8723], ["O", 0.6758, 0.1158, 0.4723], ["Tb", 0.5957, 0.6828, 0.6363], ["O", 0.7592, 0.4361, 0.3618], ["Tb", 0.5708, 0.0567, 0.6315], ["O", 0.9008, 0.8066, 0.4524], ["O", 0.7011, 0.967, 0.694], ["O", 0.3541, 0.9635, 0.587], ["Si", 0.9713, 0.5174, 0.4454], ["O", 0.2215, 0.0177, 0.3982], ["N", 0.7959, 0.1077, 0.5774], ["Tb", 0.5136, 0.3926, 0.5137], ["N", 0.1305, 0.2708, 0.2615], ["Si", 0.7079, 0.778, 0.3378], ["Tb", 0.9596, 0.9914, 0.2737], ["O", 0.0309, 0.3434, 0.5454], ["Tb", 0.6122, 0.3963, 0.3016], ["O", 0.87, 0.1028, 0.2305], ["O", 0.4778, 0.2008, 0.4386], ["O", 0.6618, 0.2356, 0.6767], ["Tb", 0.9779, 0.4725, 0.692], ["Tb", 0.3386, 0.4429, 0.734], ["N", 0.8831, 0.3175, 0.2803], ["Tb", 0.2365, 0.4151, 0.5932], ["N", 0.3647, 0.5719, 0.6572], ["Tb", 0.8112, 0.3347, 0.5443], ["O", 0.6873, 0.8672, 0.5089], ["Tb", 0.0358, 0.4594, 0.3419], ["O", 0.1126, 0.2062, 0.7507], ["O", 0.5533, 0.8553, 0.5943], ["N", 0.6204, 0.6022, 0.3277], ["O", 0.295, 0.5748, 0.4539], ["O", 0.7955, 0.8631, 0.5966], ["O", 0.6029, 0.2661, 0.7943], ["O", 0.3079, 0.3623, 0.5269], ["N", 0.6277, 0.9888, 0.8061], ["O", 0.6062, 0.5614, 0.4551], ["Si", 0.2567, 0.6626, 0.4955], ["Tb", 0.8143, 0.4051, 0.8365], ["Tb", 0.3195, 0.7107, 0.2771], ["O", 0.3067, 0.8667, 0.3257], ["Tb", 0.3382, 0.0789, 0.3218], ["Tb", 0.7785, 0.0023, 0.4403], ["Tb", 0.9215, 0.4969, 0.2218], ["O", 0.3757, 0.3137, 0.3035], ["O", 0.0837, 0.6053, 0.4939], ["N", 0.5823, 0.2486, 0.5625], ["Tb", 0.6898, 0.0773, 0.2863], ["N", 0.273, 0.5046, 0.3341], ["Tb", 0.4493, 0.5689, 0.3977], ["N", 0.912, 0.2608, 0.8092], ["Tb", 0.933, 0.0592, 0.6709], ["Si", 0.7087, 0.9316, 0.5676], ["N", 0.0784, 0.1645, 0.6003], ["Tb", 0.4452, 0.0244, 0.8313], ["Tb", 0.4685, 0.0516, 0.5091], ["O", 0.7368, 0.5918, 0.8388], ["O", 0.0141, 0.3774, 0.1905], ["O", 0.1439, 0.98, 0.2814], ["Tb", 0.5081, 0.8212, 0.7499], ["Tb", 0.1058, 0.8336, 0.4666], ["N", 0.3951, 0.5338, 0.2384], ["Tb", 0.1818, 0.6101, 0.8239], ["O", 0.9507, 0.984, 0.8577], ["O", 0.5671, 0.1768, 0.3186], ["N", 0.3864, 0.3337, 0.8125], ["N", 0.3194, 0.8144, 0.7908], ["Si", 0.0297, 0.2983, 0.7585], ["N", 0.9688, 0.3698, 0.4252], ["N", 0.6201, 0.5522, 0.5756], ["N", 0.1499, 0.4736, 0.7552], ["Tb", 0.2175, 0.8846, 0.7281], ["Tb", 0.7748, 0.727, 0.5215], ["O", 0.6403, 0.7999, 0.3912], ["O", 0.8785, 0.8297, 0.3427], ["Tb", 0.0798, 0.7823, 0.326], ["Tb", 0.6444, 0.6554, 0.2338], ["H", 0.4992, 0.9248, 0.2009], ["H", 0.3513, 0.5003, 0.2024], ["H", 0.1623, 0.2388, 0.2292], ["H", 0.9299, 0.8108, 0.191], ["H", 0.227, 0.9973, 0.9083], ["H", 0.374, 0.6656, 0.9026], ["H", 0.6789, 0.2098, 0.9226], ["H", 0.2732, 0.4986, 0.9043]]}, "structure_after_r2scan": {"lattice_angstrom": [[11.0, 0.0, 0.0], [-5.5, 9.526, 0.0], [0.0, 0.0, 25.721]], "sites_fractional": [["Mo", 0.1004, 0.7194, 0.0479], ["S", 0.7649, 0.3856, 0.9891], ["S", 0.7695, 0.3865, 0.1096], ["Mo", 0.2663, 0.0519, 0.0509], ["S", 0.9327, 0.7195, 0.9876], ["S", 0.9341, 0.7181, 0.1086], ["Mo", 0.0981, 0.2167, 0.05], ["S", 0.7644, 0.8834, 0.9879], ["S", 0.7669, 0.8863, 0.1101], ["Mo", 0.2654, 0.5512, 0.0508], ["S", 0.9338, 0.2163, 0.9878], ["S", 0.9293, 0.2164, 0.1081], ["Mo", 0.4316, 0.8845, 0.0524], ["S", 0.1025, 0.5521, 0.9879], ["S", 0.0965, 0.5542, 0.1086], ["Mo", 0.4329, 0.3846, 0.0509], ["S", 0.1012, 0.0519, 0.9892], ["S", 0.0973, 0.0504, 0.1109], ["Mo", 0.5997, 0.7187, 0.0502], ["S", 0.2662, 0.3839, 0.9905], ["S", 0.2641, 0.383, 0.111], ["Mo", 0.7649, 0.0502, 0.0485], ["S", 0.4328, 0.7208, 0.9917], ["S", 0.4327, 0.7166, 0.1121], ["Mo", 0.5989, 0.2182, 0.0505], ["S", 0.2703, 0.8872, 0.9902], ["S", 0.2625, 0.8828, 0.1115], ["Mo", 0.766, 0.5524, 0.049], ["S", 0.4325, 0.2184, 0.99], ["S", 0.4331, 0.2182, 0.1116], ["Mo", 0.9324, 0.8855, 0.049], ["S", 0.5968, 0.5508, 0.989], ["S", 0.6017, 0.5533, 0.111], ["Mo", 0.9337, 0.3845, 0.048], ["S", 0.5932, 0.0473, 0.9906], ["S", 0.602, 0.0532, 0.1113], ["Si", 0.3214, 0.4063, 0.2864], ["O", 0.8789, 0.4724, 0.6086], ["N", 0.9482, 0.2335, 0.6995], ["Tb", 0.3342, 0.742, 0.6263], ["Si", 0.4765, 0.2492, 0.7686], ["N", 0.5272, 0.3624, 0.7153], ["Tb", 0.7204, 0.5535, 0.7507], ["N", 0.0376, 0.6455, 0.3991], ["O", 0.7512, 0.5123, 0.2289], ["Tb", 0.1995, 0.0222, 0.5825], ["O", 0.5167, 0.9052, 0.2353], ["Tb", 0.525, 0.5153, 0.8513], ["O", 0.2932, 0.615, 0.5535], ["O", 0.9, 0.8252, 0.2196], ["O", 0.5387, 0.6081, 0.7741], ["Tb", 0.7355, 0.1339, 0.7409], ["N", 0.3551, 0.0748, 0.7655], ["O", 0.7758, 0.6347, 0.6734], ["Tb", 0.7214, 0.2332, 0.397], ["O", 0.4458, 0.9039, 0.6872], ["Si", 0.3236, 0.142, 0.4358], ["Tb", 0.8034, 0.6148, 0.4004], ["O", 0.7412, 0.2035, 0.891], ["O", 0.0556, 0.8527, 0.7796], ["Tb", 0.8215, 0.0582, 0.8604], ["O", 0.3337, 0.8187, 0.4814], ["N", 0.114, 0.6292, 0.2747], ["Tb", 0.1553, 0.3277, 0.4657], ["Tb", 0.1753, 0.0842, 0.8116], ["Si", 0.0057, 0.2721, 0.2354], ["Si", 0.9846, 0.1641, 0.5568], ["Tb", 0.9683, 0.7103, 0.6258], ["O", 0.0157, 0.586, 0.8611], ["O", 0.7822, 0.0861, 0.3626], ["O", 0.7187, 0.8603, 0.2851], ["N", 0.3648, 0.5845, 0.8808], ["O", 0.2842, 0.0689, 0.4943], ["O", 0.8691, 0.4747, 0.7523], ["O", 0.3134, 0.2818, 0.4253], ["O", 0.99, 0.1115, 0.4957], ["O", 0.8316, 0.4701, 0.4705], ["O", 0.0993, 0.9264, 0.6576], ["O", 0.129, 0.677, 0.6647], ["Tb", 0.6523, 0.3919, 0.6345], ["O", 0.0351, 0.8158, 0.5484], ["Tb", 0.9752, 0.7674, 0.8533], ["O", 0.2329, 0.9549, 0.8733], ["O", 0.696, 0.1106, 0.4693], ["Tb", 0.6167, 0.6823, 0.6376], ["O", 0.7836, 0.4331, 0.3573], ["Tb", 0.5865, 0.0586, 0.6264], ["O", 0.9134, 0.805, 0.4507], ["O", 0.7232, 0.9356, 0.6978], ["O", 0.3702, 0.9551, 0.5855], ["Si", 0.9878, 0.513, 0.4438], ["O", 0.2244, 0.0094, 0.3979], ["N", 0.8112, 0.1013, 0.5754], ["Tb", 0.5249, 0.3844, 0.5127], ["N", 0.1548, 0.2679, 0.2616], ["Si", 0.7249, 0.7771, 0.3368], ["Tb", 0.984, 0.997, 0.277], ["O", 0.0477, 0.336, 0.5452], ["Tb", 0.6376, 0.3949, 0.2968], ["O", 0.898, 0.1037, 0.2265], ["O", 0.4885, 0.1799, 0.4291], ["O", 0.7001, 0.2402, 0.6739], ["Tb", 0.9712, 0.4448, 0.6866], ["Tb", 0.3524, 0.4267, 0.7326], ["N", 0.9098, 0.3198, 0.2746], ["Tb", 0.2531, 0.4104, 0.5932], ["N", 0.3852, 0.5685, 0.6598], ["Tb", 0.8281, 0.3266, 0.5386], ["O", 0.7005, 0.86, 0.5083], ["Tb", 0.0539, 0.4565, 0.3404], ["O", 0.1276, 0.1888, 0.7477], ["O", 0.5724, 0.8522, 0.5952], ["N", 0.6466, 0.6025, 0.3244], ["O", 0.3103, 0.5681, 0.4535], ["O", 0.8142, 0.8569, 0.5951], ["O", 0.6154, 0.2442, 0.7948], ["O", 0.3192, 0.3529, 0.5264], ["N", 0.6366, 0.9677, 0.809], ["O", 0.6219, 0.5529, 0.4535], ["Si", 0.2704, 0.6545, 0.4952], ["Tb", 0.8311, 0.3916, 0.834], ["Tb", 0.3449, 0.7103, 0.2796], ["O", 0.3285, 0.8662, 0.3279], ["Tb", 0.3636, 0.0815, 0.3252], ["Tb", 0.8, 0.9925, 0.439], ["Tb", 0.9525, 0.4991, 0.2186], ["O", 0.4002, 0.3158, 0.305], ["O", 0.0969, 0.595, 0.4936], ["N", 0.5972, 0.239, 0.5609], ["Tb", 0.7139, 0.0757, 0.2817], ["N", 0.2909, 0.5018, 0.3324], ["Tb", 0.4638, 0.5588, 0.3973], ["N", 0.9233, 0.2385, 0.8061], ["Tb", 0.9566, 0.041, 0.6719], ["Si", 0.7259, 0.9255, 0.567], ["N", 0.0953, 0.1572, 0.6006], ["Tb", 0.4496, 0.0023, 0.8294], ["Tb", 0.4859, 0.042, 0.5049], ["O", 0.7517, 0.5757, 0.8393], ["O", 0.054, 0.3797, 0.1871], ["O", 0.1705, 0.9847, 0.2812], ["Tb", 0.5207, 0.801, 0.7495], ["Tb", 0.1199, 0.8292, 0.4652], ["N", 0.4195, 0.5287, 0.237], ["Tb", 0.1974, 0.5929, 0.8241], ["O", 0.9689, 0.973, 0.8606], ["O", 0.592, 0.1739, 0.3138], ["N", 0.402, 0.3157, 0.8133], ["N", 0.3292, 0.796, 0.7898], ["Si", 0.0425, 0.2793, 0.7559], ["N", 0.9821, 0.3636, 0.4239], ["N", 0.626, 0.5434, 0.5745], ["N", 0.1627, 0.4543, 0.756], ["Tb", 0.2263, 0.8683, 0.7269], ["Tb", 0.7882, 0.7184, 0.5206], ["O", 0.6506, 0.791, 0.3898], ["O", 0.8965, 0.8365, 0.3439], ["Tb", 0.1028, 0.7839, 0.3258], ["Tb", 0.6686, 0.6594, 0.2333], ["H", 0.4951, 0.9337, 0.2028], ["H", 0.366, 0.4986, 0.2026], ["H", 0.1872, 0.227, 0.2323], ["H", 0.9641, 0.812, 0.1983], ["H", 0.238, 0.9867, 0.9085], ["H", 0.4187, 0.6862, 0.8933], ["H", 0.7176, 0.2185, 0.9254], ["H", 0.3093, 0.5296, 0.9128]]}, "definitions": "The barrier for holes is the channel's valence edge less the insulator's, and that for electrons is the insulator's conduction edge less the channel's. By our own rule, the glass's valence edge passes over one filled level for every 20 anions, which in oxides usually puts it 0.2 to 0.7 eV under the highest, and with nitrogen can put it further. Its conduction edge passes over up to as many empty levels that are spread over fewer than ten atoms.", "notes_on_the_results": {"why_null": "Most of this design's stacks have no gap, so charge can cross their interfaces and pin the line-up. The mean barriers are left null, as are those of each stack with no gap."}, "run_times": ["r²SCAN and HSE06 on the channel in our DFT code, 2 runs (3 to 12 atoms): 8 to 30 s each on 16 vCPUs (AMD EPYC, Intel Xeon).", "melt, quench and vibrations of the glass with PET-MAD, 6 runs (103 atoms): 1,959 to 2,384 s each on 4 vCPUs (AMD EPYC).", "r²SCAN relaxation of the glass in our DFT code, 6 runs (103 atoms): 159 to 910 s each on 16 vCPUs (AMD EPYC, Intel Xeon).", "levels of the glass in our DFT code, once with HSE06 and twice with dielectric-dependent PBE0, 6 runs (103 atoms): 219 to 368 s each on 16 vCPUs (AMD EPYC).", "melt and quench of the film with PET-MAD, 16 runs (131 atoms): 889 to 2,569 s each on 4 vCPUs (AMD EPYC, Intel Xeon).", "relaxation of the sheet on the film with PET-MAD and D3, 16 runs (167 atoms): 389 to 765 s each on 4 vCPUs (AMD EPYC).", "r²SCAN+rVV10 relaxation of the stack in our DFT code, 16 runs (167 atoms): 89 to 169 s each on 16 vCPUs (AMD EPYC, Intel Xeon)."]}